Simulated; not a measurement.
{"formula": "Bi2O2Se", "space_group": "I4/mmm", "property": "surface energy and band edges", "of": {"face": "(0 0 1)", "termination": "half a plane of Se, with Bi at 1.81 Å beneath it as cut"}, "method": {"name": "r²SCAN on a slab", "program": "dft"}, "notes": ["The cut leaves half of one plane on each side, and a face that ends in a whole plane can have very different values.", "The cut breaks 26.4 Bi–Se (3.30 Å) bonds per nm², for the two new faces together.", "The slab is bare and stoichiometric. A learned potential (PET-OMat) chose its cut and starting positions, from which r²SCAN relaxed it.", "The values leave out spin–orbit coupling.", "The remaining notes are on the crystal's structure and ground state.", "Without spin–orbit coupling, the gap in r²SCAN of a compound of Pb, Bi or Po can be far wider than the real one, as it is in PbTe and Bi₂Te₃.", "With spin–orbit coupling a gap in r²SCAN is usually too narrow, so it needn't be nearer the real one than the gap without."], "caution": "Some of these results are doubtful; see the notes after them.", "values": {"surface_energy_J_per_m2": null, "ionisation_energy_eV": null, "electron_affinity_eV": null}, "structure": {"cell": {"a": 3.893, "c": 12.287}, "sites": [["Bi", "4e", 0, 0, 0.3524], ["O", "4d", 0, 0.5, 0.25], ["Se", "2a", 0, 0, 0]], "relaxed_in": "r²SCAN", "starting_structure": "a calculated one from the Materials Project", "slab": {"atoms": 30, "thickness_A": 18.4, "surface_cell": {"a": 3.89, "b": 7.79, "gamma": 90.0}}}, "ground_state": {"method": "r²SCAN", "program": "dft", "energy_above_hull_meV_per_atom": 0, "magnetic_order": "none"}, "notes_on_the_results": {"notes": ["More than 3.5 Å below the face, neighbouring atoms move 0.5 Å against each other as the slab relaxes, so it may no longer be a piece of this crystal. So its figures are unreliable, and none is given as a value."], "on_the_method": {"known_error": "None applies, since it gives no value."}}, "run_times": {"this_property": ["The learned potential PET-OMat, first guess at the structure, which DFT may not use (5 atoms): 10 s on 4 vCPUs (AMD EPYC).", "The learned potential PET-OMat, screening and relaxations of candidate slabs, 3 runs (at most 128 atoms): from 34 s (1 face) to 90 s (12 faces) on 16 vCPUs (Intel Xeon), summing to 2.7 min.", "r²SCAN relaxation in a fixed cell, 5 runs (cell with vacuum): from 54 s (20 atoms, 36 k-points, 7 steps) to 4.5 min (40 atoms, 18 k-points, 7 steps) on 16 vCPUs (AMD EPYC), summing to 12 min.", "r²SCAN single point, 6 runs (cell with vacuum): from 16 s (20 atoms, 64 k-points) to 86 s (40 atoms, 32 k-points) on 16 vCPUs, summing to 4.1 min.", "r²SCAN single point, 4 runs: from 6 s (5 atoms, 384 k-points) to 23 s (20 atoms, 15 k-points, cell with vacuum) on 4 vCPUs (AMD EPYC), summing to 54 s.", "r²SCAN single point with band energies, 2 runs (cell with vacuum): 80 s (30 atoms, 64 k-points, bands at 32 k-points) and 3.0 min (40 atoms, 32 k-points, bands at 35 k-points) on 16 vCPUs (AMD EPYC).", "r²SCAN single point with band energies, 2 runs (5 atoms, bands at 1 k-point): 3 s (147 k-points) and 3 s (243 k-points) on 4 vCPUs (AMD EPYC).", "HSE06 single point with band energies (5 atoms, 147 k-points, bands at 4 k-points): 20 s on 16 vCPUs (AMD EPYC).", "HSE06 single point, 2 runs (cell with vacuum): 5.7 min (20 atoms, 15 k-points) and 13 min (30 atoms, 10 k-points) on 16 vCPUs (AMD EPYC).", "Together these used 12 vCPU-hours.", "These runs were for 3 cuts of its faces together."]}}